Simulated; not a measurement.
{"formula": "Ag2CdGeTe3Se", "space_group": "Cm", "property": "point defect", "of": {"defect": "Ge vacancy"}, "method": {"name": "r²SCAN+rVV10 supercell at one k-point, searched from several starting structures in PBEsol, corrected for its size, and set against HSE06's band edges", "program": "VASP 6.6.1, with our DFT code for the band edges and the permittivity, our DFT code for the search for higher spins, and pydefect 0.10.1 for the correction", "known_error": "This sort of defect wasn't checked systematically, but donors' levels deeper than 0.1 eV were 0.4 eV from measured ones on average, and anion vacancies' 0.6 eV; formation energies were 0.5 eV off for Schottky and Frenkel pairs, nearly all in halides, and a like calculation of neutral oxygen vacancies was 0.8 eV off."}, "notes": ["The remaining notes are on the crystal's structure and ground state.", "The ground state's two gaps alone don't show whether spin–orbit coupling has inverted the bands.", "r²SCAN+rVV10 puts Cu's and Ag's filled d levels too high, so such a compound's gap is typically 0.6 to 1.1 eV too narrow, and can close.", "With spin–orbit coupling a gap in r²SCAN+rVV10 is usually too narrow, unless the bands are inverted, so it needn't be nearer the real one than the gap without."], "caution": "Some of these results are doubtful; see the notes after them.", "structure": {"cell": {"a": 8.714, "b": 8.848, "c": 7.561, "beta": 124.39}, "sites": [["Ag", "4b", 0, 0.2339, 0], ["Cd", "2a", 0.5094, 0, 0.4776], ["Ge", "2a", 0.0196, 0, 0.4802], ["Te", "2a", 0.6554, 0, 0.2217], ["Te", "4b", 0.1229, 0.234, 0.7317], ["Se", "2a", 0.1312, 0, 0.2537]], "relaxed_in": "r²SCAN+rVV10", "starting_structure": "a calculated one from the Open Quantum Materials Database"}, "values": {"host_band_gap_eV": 0.64, "stable_charges": null, "transition_levels": [{"charges": "+2/0", "above_valence_band_eV": null, "below_conduction_band_eV": null}, {"charges": "0/-1", "above_valence_band_eV": null, "below_conduction_band_eV": null}], "formation_energy_with_fermi_level_at_valence_band_top_eV": {"+2": 1.74, "+1": 2.04, "0": null, "-1": null, "-3": null}, "formation_energy_with_fermi_level_in_mid_gap_eV": null, "growth_for_these_energies": {"favours_the_defect": "most", "chemical_potentials_from_elements_at_0_K_eV": {"Ge": -0.14}, "in_equilibrium_with": ["the phases into which the crystal would decompose, in its place", "elemental Te", "solid GeTe from Alexandria"]}, "unpaired_electrons": {"+2": 0, "0": null, "-1": 1}, "capture_of_a_carrier": {"charge_before": 2, "captures": "electron", "zero_phonon_line_eV": 0.34, "relaxation_energy_eV": null, "mean_phonon_energy_meV": null, "huang_rhys_factor": null, "classical_barrier_to_nonradiative_capture_eV": null, "emission_peak_if_radiative_eV": null, "emission_width_at_300_K_eV": null}}, "ground_state": {"method": "r²SCAN+rVV10", "program": "our DFT code", "energy_above_hull_meV_per_atom": 27, "magnetic_order": "none"}, "notes_on_the_results": {"notes": ["Charges from +2 to −4 were calculated, in a supercell of 48 atoms whose images lie 11.6 Å apart. There, at one mean-value k-point, away from Γ, VASP relaxed 48 defect structures with PBEsol, and then, with r²SCAN+rVV10, the best at each charge that the defect held. A relaxation stops, often at its first step in the second functional, once it is predicted to gain under 4 meV more in the first or 8 meV in the second, and that gain is counted. One that runs out of steps may have up to 50 meV left. The size correction (after Kumagai and Oba) uses a static permittivity of 11.3 to 12.0 by axis, from our DFT code's perturbation theory with r²SCAN. That functional gives this crystal a direct gap of only 0.30 eV, so the permittivity is a rough one, from a coarse k-mesh that avoids the points of high symmetry.", "Aligned by the mean electrostatic potential, HSE06's valence-band top lies 0.27 eV below r²SCAN+rVV10's, and its conduction-band bottom 0.14 eV above r²SCAN+rVV10's, whose gap is 0.23 eV with the supercell's settings. These values leave out spin–orbit coupling, which narrows the ground state's gap by 0.11 eV. Unless it is said below, a deep level stays put while those edges move, so its depth changes by that edge's shift.", "It isn't clear whether one of its orbitals shifts with a band edge from r²SCAN to HSE06, which leaves its donor level and its acceptor level unsettled.", "At a charge of −1, with one unpaired electron and 32% of the atoms' spin on one Te, its nearest Se (at first 2.40 Å away) moves about 0.05 Å inwards, and its 3 nearest Te (at first 2.61 Å away) move by up to 0.9 Å inwards, and two Te have formed a bond of 3.18 Å. At a charge of +2, one Te atom nearby moves 2.4 Å, into the empty site, and then has 1 Se at 2.58 Å and 2 Te at 2.81 to 2.83 Å.", "At a charge of −2 it or the atoms near it can rearrange, but the best such structure that was found seems to miss being stable by 0.05 eV (which isn't settled) where it comes nearest: its nearest Se (at first 2.40 Å away) moves by under 0.05 Å on average, and its 3 nearest Te (at first 2.61 Å away) move by 0.1 to 0.8 Å inwards, and two Te have formed a bond of 3.17 Å.", "These energies put the crystal 27 meV per atom above its competing phases of other formulas, which is within the functional's error, so it is taken as level with them, which narrows the chemical potentials' range or fixes them.", "Where a closed shell's last filled and first empty orbitals lay close in energy and were at least partly localised, our DFT code relaxed it in r²SCAN+rVV10 both without spin and as a triplet. For the charge of 0, where they lay 0.14 eV apart, the triplet lies 0.24 eV higher than the closed shell once the spread carriers have moved with the band edges (0.02 eV lower before). So the spin at 0 is unsure in r²SCAN+rVV10. For the charge of −2, where they lay 0.27 eV apart, the triplet lies 0.13 eV higher than the closed shell. So the spin at −2 is unsure in r²SCAN+rVV10. No state with opposed spins and no net moment was sought.", "For the charge of 0 the higher spin is passed over only for how its spread carriers are counted. With the true, wider gap the defect might hold them otherwise than in r²SCAN+rVV10, and that spin might then be the lower. So the energy at a charge of 0 turns on that, and isn't settled. That leaves the list of stable charges, the formation energy in mid-gap and the level (+2/−1) unsettled.", "At a charge of +2 the defect can capture an electron from the conduction-band bottom, which frees 0.34 eV. The energy that the atoms then give to phonons is uncertain, since before they move the captured carrier may lie partly in a band, so it isn't given, and nor is what follows from it. Any error in HSE06's gap passes into these energies. This capture is at the level (+2/+1), 0.29 eV above the valence-band top and 0.34 eV below the conduction-band bottom. That isn't among the levels above, since the state at a charge of +1 seems to miss being stable by 0.04 eV (which isn't settled) where it comes nearest. In that state, with one unpaired electron and 69% of the atoms' spin on two Te and one Se, one Te atom nearby moves 2.6 Å, into the empty site, and then has 1 Se at 2.76 Å and 2 Te at 2.83 to 2.86 Å.", "At a charge of +2, 0 and −2 at least one starting structure didn't settle, or rearranged the whole cell, and is left out. At a charge of −2 or above, the vacancy's holes can bond the anions around it in many ways. So further starting structures brought those anions together, or moved one towards the empty site. The most promising new structures, if any, were also relaxed in r²SCAN+rVV10, and count where it finds them clearly lower. A still lower one isn't ruled out. Not every starting structure settled in the search for a distortion that traps a hole at a charge of −2, so a lower state at a charge of −1 may have been missed.", "This method gives each carrier all of its band edge's move from r²SCAN to HSE06, or none of it, though a carrier may really take a part. Carriers that several atoms near the defect share are given none, which may leave the calculated state too low at a charge of +2, 0, −1, −2 and −3. So the energy at a charge of 0, −1 or −2 turns on that, and isn't settled. That leaves the list of stable charges and the level (+2/−1) unsettled.", "The closed shell at a charge of 0 came out unstable beside a stable open one, from whose structure it wasn't started. So a lower form or spin of it may have been missed, and its energy and levels aren't settled. That charge may be the lowest in mid-gap, so the energy there isn't settled.", "These numbers aren't settled, and are only for information. The charges that came out stable are +2 and −1. With the Fermi level at the valence-band top, the formation energy came out at 2.37 eV at a charge of 0, 2.50 eV at −1 and 3.20 eV at −2. Counted from the valence-band top, the runs put the level (+2/−1) at 0.25 eV. In mid-gap the formation energy came out at 2.19 eV.", "The size correction reaches 1.7 eV, so the energy at a charge of −3 is less sure. Its structure at a charge of 0 isn't described here, and may differ by bonds that are broken or made. At a charge of +2 it has in effect become Te on Ge's site beside a vacancy of Te. No barrier to that change was calculated, so a plain vacancy may persist, with other levels. Only the nearest neighbours are listed, so longer bonds may be left out.", "Separate calculations, on this crystal or similar ones, suggest that, at a charge of −3 or −4, the vacancy may have a lower structure than this search found, in which an atom of another element has left its own site for the empty one. So the values that this is estimated to change most aren't given, and others may be off by some tenths of an eV. The other values and notes are for the structures that were found, which may persist behind a barrier that wasn't calculated."]}, "run_times": {"this_property": ["Our DFT code, r²SCAN single point, 2 runs (8 atoms): 9 s (36 k-points) and 26 s (180 k-points) on 4 vCPUs (AMD EPYC).", "Our DFT code, r²SCAN single point with band energies (8 atoms, 100 k-points, bands at 147 k-points): 17 s on 16 vCPUs (AMD EPYC).", "Our DFT code, r²SCAN single point with band energies, 3 runs (8 atoms): from 18 s (75 k-points, bands at 4 k-points) to 22 s (100 k-points, bands at 30 k-points) on 4 vCPUs (AMD EPYC), summing to 59 s.", "Our DFT code, HSE06 single point with band energies, 2 runs (8 atoms, 75 k-points): 2.5 min (bands at 3 k-points) and 5.2 min (bands at 5 k-points) on 16 vCPUs (AMD EPYC).", "Our DFT code, HSE06 single point (8 atoms, 75 k-points): 2.1 min on 16 vCPUs (AMD EPYC).", "Our DFT code, r²SCAN DFPT permittivity and Born charges with their ground state (8 atoms, 32 k-points): 3.3 min on 16 vCPUs (AMD EPYC).", "Our DFT code, r²SCAN DFPT Γ-point phonons with their ground state (8 atoms, 32 k-points): 12 min on 16 vCPUs (AMD EPYC).", "pydefect, finite-size charge corrections, 48 runs: 2 to 3 s each on 4 vCPUs, summing to 2.0 min.", "Our DFT code, r²SCAN+rVV10 relaxation of a supercell's atoms, to compare its spins, 4 runs (47 atoms, 1 k-point): from 3.0 min (4 steps) to 14 min (spin-polarised, 8 steps) on 4 vCPUs (Intel Xeon), summing to 34 min.", "Its runs, timed or not, include those on the perfect crystal, and any on an element, but not those behind its hull of competing phases."]}}